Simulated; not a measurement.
{"property": "how strain changes a hop's barrier", "host": "monoclinic HfO2", "formula": "HfO2", "defect": "an interstitial Ar", "symbol": "Ar_i", "method": "Plane-wave PAW DFT, in a supercell of 144 sites with one k-point away from Γ, Gaussian smearing of 0.01 eV and no symmetry, at 0 K and without vibrations, dispersion or spin–orbit coupling. The starts are the lowest form and the highest saddle of the lowest path for long-range travel that a search with elastic bands had found in r²SCAN, without strain and with an older build. r²SCAN relaxed the atoms to 0.005 eV/Å without strain, and to 0.01 at each strain of the series. The saddle, to twice those forces, came from a minimum-mode search that tested its curvature and order once but not its ends, and was mostly followed by relaxations across that mode and our own Newton steps along it. HSE06 and PBEsol each moved the atoms again, without strain. Each method has its own lattice and elastic constants, and its cutoff's middle is 570 eV in r²SCAN, 510 eV in HSE06 and 510 eV in PBEsol. Each relaxed cell was searched for lower electronic states. A strained one starts from the unstrained structure and magnetic order, so another form may come lower under strain. Dipoles come from the stress less the perfect supercell's, averaged over the defect's own symmetry.", "known_error": "This kind missed its check against measurements. The main methods missed five measured migration volumes, all small, by 93% of their mean size on average. Only one was in a host with a gap, germanium, where r²SCAN has the right sign but over twice the size. No saddle's anisotropy was checked. A migration volume can depend on the supercell's size, mostly in oxides and Ge. In r²SCAN a larger supercell changed 13 of 77 migration volumes by over 10% and 0.5 Å³, with a median of 19% among those. Ten of them were among the 32 in oxides, and two among the five in Ge.", "definitions": "Strain and stress are positive in tension. The conventional cell's a lies along x and its b in the plane of x and y, and tensors are listed as xx, yy, zz, yz, xz and xy. The elastic dipole is minus the formation energy's slope in the strain, with the atoms' chemical potentials fixed. The relaxation volume is that energy's slope in the pressure, where 1 Å³ is 6.24 meV/GPa. It's the crystal's change of volume at a fixed number of sites. An atom's listed neighbours are only its nearest, and may leave out bonds that are over about a tenth longer. The barrier is the saddle's energy over the lowest form's, which needn't lie beside it, and leaves out the defect's formation. The migration dipole is the saddle's less the mean over the lowest form's orientations, and a positive migration volume means that pressure raises the barrier. Under biaxial strain the crystal is a film on the named plane with a free face, and under uniaxial stress a bar along the named direction with free sides, both by linear elasticity.", "notes": ["This charge needn't be the stable one at a given Fermi level.", "The series changes the barrier by more than the margin at which the search met another form and another path's top. No such rival was strained, so at the larger strains this needn't be the barrier to travel.", "Without strain, one such path runs only within one plane, or any equivalent one, and the search found none as low that spreads further."], "host_crystal": {"space_group": "P2_1/c", "a_b_c_Å": {"r²SCAN": [5.113, 5.182, 5.295], "HSE06": [5.127, 5.174, 5.302], "PBEsol": [5.096, 5.177, 5.271]}, "β_in_r²SCAN_degrees": 99.5, "volume_per_atom_Å3": {"r²SCAN": 11.53, "HSE06": 11.56, "PBEsol": 11.43}, "bulk_modulus_GPa": {"r²SCAN": 195, "HSE06": 209, "PBEsol": 185}, "elastic_constants_in_r²SCAN_GPa": {"C11": 346, "C12": 180, "C13": 97, "C15": 48, "C22": 431, "C23": 173, "C25": -9, "C33": 280, "C35": 8, "C44": 96, "C46": -11, "C55": 100, "C66": 142}, "band_gap_eV": {"r²SCAN": 4.59, "HSE06": 5.72, "PBEsol": 3.97}, "gap_under_pressure_meV_per_GPa": {"r²SCAN": 5.4, "HSE06": 0.4, "PBEsol": 9.3}}, "lowest_form": {"charge": 0, "net_spin_μB": 0, "structure_in_r²SCAN": {"point_group_within_0.1_Å": "1", "in_words": "One Ar lies between the sites, with 5 O at 2.34 to 2.55 Å, 3 Hf at 2.49 to 2.68 Å, 2 O at 2.71 to 2.72 Å and 1 Hf at 2.98 Å. One O has 3 Hf at 2.12 to 2.27 Å, 1 Ar at 2.34 Å and 1 O at 2.47 Å, and lies 0.71 Å from a site of O, which in the perfect crystal has 3 neighbours at a mean 2.08 Å. The host's other largest moves are O by 0.42 Å.", "nearest_atoms_Å": ["O -0.36 0.71 0.86", "Ar 0.36 -0.71 -0.86", "Hf 1.08 1.80 -0.24", "Hf 0.64 -0.35 2.40", "Hf -1.91 -0.85 0.29", "O -0.86 -2.69 -0.38", "O 2.32 -1.96 -1.53", "O -0.60 0.96 3.30", "O 0.48 1.27 -2.35", "Hf 1.61 -0.43 -3.00", "O -0.16 -1.58 -3.20", "O 2.69 0.61 -1.25", "O 1.72 -1.99 1.12", "Hf 1.06 -3.54 -0.23"]}, "Bader_charges_and_volumes_in_r²SCAN": "Ar -0.06 e and 14.0 Å³; O -1.33 e and 11.7 Å³; the perfect host's Hf +2.73 e and 9.8 Å³; the perfect host's O -1.36 e and 12.4 Å³", "elastic_dipole_eV": {"r²SCAN": [13.2, 16.6, 17.2, 0.5, -2.1, 0.2], "HSE06": [13.0, 16.8, 15.9, 0.3, -2.1, 0.1], "PBEsol": [12.6, 15.2, 17.0, 0.5, -2.1, 0.0]}, "relaxation_volume_Å3": {"r²SCAN": 13.1, "HSE06": 11.7, "PBEsol": 13.5}}, "saddle": {"charge": 0, "net_spin_μB": 0, "structure_in_r²SCAN": {"point_group_within_0.1_Å": "1", "in_words": "One Ar has 6 O at 2.33 to 2.73 Å, 2 Hf at 2.35 to 2.42 Å, 1 Hf at 2.74 Å and 1 Hf at 3.02 Å, and lies 0.88 Å from a site of O, which in the perfect crystal has 4 neighbours at a mean 2.20 Å. One O lies between the sites, with 2 Hf at 2.04 to 2.05 Å, 1 Hf at 2.21 Å, 2 O at 2.22 to 2.37 Å and 1 Ar at 2.33 Å. The host's other largest moves are O by 0.46 Å, Hf by 0.41 Å, O by 0.36 Å and Hf by 0.32 Å.", "nearest_atoms_Å": ["O 1.00 0.59 -0.09", "Ar -1.00 -0.59 0.09", "Hf 1.02 0.88 1.93", "Hf 1.55 -1.31 -0.62", "Hf -0.72 1.45 -1.17", "O 0.20 2.52 0.66", "Hf -1.47 -2.09 1.83", "O -2.69 0.17 -1.34", "O 2.05 -0.90 1.42", "O 2.81 -0.11 -1.58", "O -2.25 -2.71 -0.17", "O 0.25 -0.28 -2.32", "O -3.17 -0.91 1.42", "O 0.14 -2.92 0.70", "Hf -3.83 -1.42 -0.59"]}, "Bader_charges_and_volumes_in_r²SCAN": "Ar -0.05 e and 14.7 Å³; O -1.29 e and 10.2 Å³", "elastic_dipole_eV": {"r²SCAN": [29.1, 32.8, 25.5, -11.9, -1.3, 6.8], "HSE06": [28.7, 32.3, 25.1, -12.3, -1.4, 7.1], "PBEsol": [27.1, 31.7, 23.2, -10.9, -1.0, 6.3]}, "relaxation_volume_Å3": {"r²SCAN": 22.8, "HSE06": 21.3, "PBEsol": 22.3}}, "hop": {"largest_moves_between_its_ends": "Ar by (-0.4, 2.5, 2.6) Å", "barrier_eV": {"r²SCAN": 2.53, "HSE06": 2.53, "PBEsol": 2.43}, "migration_dipole_eV": {"r²SCAN": [15.9, 16.3, 8.3, -11.9, 0.8, 6.8], "HSE06": [15.7, 15.5, 9.2, -12.3, 0.7, 7.1], "PBEsol": [14.5, 16.5, 6.2, -10.9, 1.1, 6.3]}, "migration_volume_Å3": {"r²SCAN": 9.7, "HSE06": 9.6, "PBEsol": 8.7}, "slopes_of_the_barrier": {"meV_per_%_of_biaxial_strain": {"(0 0 1)": {"r²SCAN": -240, "HSE06": -226, "PBEsol": -249}}, "meV_per_%_of_strain_under_uniaxial_stress": {"[1 0 0]": {"r²SCAN": -83, "HSE06": -82, "PBEsol": -69}}}, "classical_rates_with_an_assumed_prefactor_of_1e13_per_s": {"at_400_°C": {"log10_of_hops_per_s": {"r²SCAN": -6.0, "HSE06": -5.9, "PBEsol": -5.2}, "factor_at_1_GPa_of_pressure": {"r²SCAN": 0.35, "HSE06": 0.36, "PBEsol": 0.39}, "range_of_the_methods_in_decades": 0.8}, "at_1000_°C": {"log10_of_hops_per_s": {"r²SCAN": 3.0, "HSE06": 3.0, "PBEsol": 3.4}, "factor_at_1_GPa_of_pressure": {"r²SCAN": 0.58, "HSE06": 0.58, "PBEsol": 0.61}, "range_of_the_methods_in_decades": 0.4}}}, "agreement_of_the_methods": "Each of the defect's volumes and slopes has 3 methods. Of the 5 that aren't close to zero, they agree on every sign, and their range is a median 10% of the largest size.", "series_in_r²SCAN": {"hydrostatic_pressure": {"volume_change_%": [-1.5, 0.0, 1.5], "pressure_GPa": [2.81, 0.0, -3.03], "lowest_form": {"change_in_formation_energy_meV": [254, 0, -230], "mean_distance_from_Ar_to_its_5_nearest_O_Å": [2.425, 2.433, 2.441]}, "saddle": {"change_in_formation_energy_meV": [422, 0, -414], "mean_distance_from_Ar_to_its_4_nearest_O_Å": [2.418, 2.429, 2.439]}, "barrier_eV": [2.702, 2.534, 2.35]}, "biaxial_strain_on_(0 0 1)": {"strain_%": [-2.0, -1.0, 0.0, 1.0, 2.0], "stress_GPa": [-8.93, -4.41, 0.0, 4.25, 8.31], "volume_change_per_unit_strain": 1.05, "lowest_form": {"change_in_formation_energy_meV": [284, 140, 0, -143, -295], "mean_distance_from_Ar_to_its_5_nearest_O_Å": [2.434, 2.433, 2.433, 2.436, 2.442]}, "saddle": {"change_in_formation_energy_meV": [662, 359, 0, -396, -825], "mean_distance_from_Ar_to_its_4_nearest_O_Å": [2.43, 2.426, 2.429, 2.435, 2.44]}, "barrier_eV": [2.911, 2.753, 2.534, 2.28, 2.003]}, "uniaxial_stress_along_[1 0 0]": {"strain_%": [-1.0, 0.0, 1.0], "stress_GPa": [-2.36, 0.0, 2.48], "volume_change_per_unit_strain": 0.52, "lowest_form": {"change_in_formation_energy_meV": [64, 0, -61], "mean_distance_from_Ar_to_its_5_nearest_O_Å": [2.434, 2.433, 2.433]}, "saddle": {"change_in_formation_energy_meV": [144, 0, -149], "mean_distance_from_Ar_to_its_4_nearest_O_Å": [2.423, 2.429, 2.434]}, "barrier_eV": [2.614, 2.534, 2.447]}}, "run_times": ["r²SCAN relaxation and search for lower states of the perfect supercell, in the DFT code (144 atoms): 178 s on 16 vCPUs (AMD EPYC).", "r²SCAN relaxation and search for lower states, in the DFT code (145 atoms): 204 s on 16 vCPUs (Intel Xeon).", "r²SCAN relaxations and searches for lower states under strain of the perfect supercell, in the DFT code, 3 runs (144 atoms): 237 to 475 s each on 16 vCPUs (AMD EPYC).", "r²SCAN relaxations and searches for lower states under strain, in the DFT code (145 atoms): 2,174 s on 16 vCPUs (Intel Xeon).", "r²SCAN saddle search and search for lower states, in the DFT code (145 atoms): 847 s on 16 vCPUs (AMD EPYC).", "r²SCAN saddle searches and searches for lower states under strain, in the DFT code (145 atoms): 2,719 s on 16 vCPUs (Intel Xeon).", "HSE06 relaxation and search for lower states of the perfect supercell, in the DFT code (144 atoms): 42 s on one H200.", "HSE06 relaxation and search for lower states, in the DFT code (145 atoms): 38 s on one H200.", "HSE06 saddle search and search for lower states, in the DFT code (145 atoms): 56 s on one H200.", "PBEsol relaxation and search for lower states of the perfect supercell, in the DFT code (144 atoms): 105 s on 8 vCPUs (AMD EPYC).", "PBEsol relaxation and search for lower states, in the DFT code (145 atoms): 244 s on 8 vCPUs (Intel Xeon).", "PBEsol saddle search and search for lower states, in the DFT code (145 atoms): 146 s on 8 vCPUs (AMD EPYC)."]}